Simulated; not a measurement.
{"formula": "Ta2VO6", "space_group": "C2/m", "property": "magnetic ground state among collinear orders", "method": {"name": "r²SCAN+U (U = 1 eV on V)", "program": "dft", "known_error": "On oxides and halides with a U in our tests, it told rightly whether a magnet has a net moment or is an antiferromagnet in 158 of 184, missed measured ordered moments by 0.3 μB on average, and gave an order to 10 of 11 that really have none. Its competing phases and elements may have used one too. Put on one zero, their energies agreed within 0.13 meV per atom in nine of ten, but about one magnetic run in fifty ended in another state."}, "notes": ["The moments are spins alone, and a site's is that within a sphere whose radius is about 0.4 of its atom's shortest bond.", "The values with spin–orbit coupling rest on a further run, with no atom moved and the spins started along c. All the others leave it out.", "In our tests on oxides, the gap in r²SCAN with a U missed measured ones by 0.5 eV on average, and was about as often too wide as too narrow."], "caution": "Some of these results are doubtful; see the notes after them.", "structure": {"cell": {"a": 9.879, "b": 3.739, "c": 6.822, "beta": 116.26}, "sites": [["Ta", "4i", 0.1814, 0, 0.6399], ["V", "2a", 0, 0, 0], ["O", "4i", 0.0158, 0, 0.7009], ["O", "4i", 0.3032, 0, 0.4352], ["O", "4i", 0.3497, 0, 0.9013]], "relaxed_in": "r²SCAN+U (U = 1 eV on V)", "starting_structure": "a calculated one from the Open Quantum Materials Database"}, "values": {"magnetic_order": "antiferromagnetic", "kind_of_order_is_decided_in_this_method": true, "net_moment_μB_per_formula_unit": 0.0, "site_moments_μB": {"V": [2.26, -2.26]}, "with_spin_orbit": {"sizes_of_spin_moments_μB": {"V": 2.26}}, "without_it_on_the_same_k_points": {"sizes_of_spin_moments_μB": {"V": 2.26}}, "list_of_orders": [{"order": "the ground state's order (spins opposed in none of the V–V pairs at 3.74 Å, all at 5.28 Å and none at 6.68 Å)", "energy_meV_per_magnetic_atom": -0.9}, {"order": "spins opposed in none of the V–V pairs at 3.74 Å, all at 5.28 Å and all at 6.68 Å", "energy_meV_per_magnetic_atom": -0.3}, {"order": "spins opposed in none of the V–V pairs at 3.74 Å, none at 5.28 Å and all at 6.68 Å", "energy_meV_per_magnetic_atom": -0.1}, {"order": "parallel spins", "energy_meV_per_magnetic_atom": 0}, {"order": "spins opposed in all of the V–V pairs at 3.74 Å, half at 5.28 Å and half at 6.68 Å", "energy_meV_per_magnetic_atom": 4.6}]}, "ground_state": {"method": "r²SCAN+U", "program": "dft", "energy_above_hull_meV_per_atom": 91}, "notes_on_the_results": {"notes": ["By their coarse meshes of k-points, the list's energies can be several meV off.", "The crystal lies 91 meV per atom above another structure of this formula, a measured one (COD 1001151) in space group P4_2/mnm.", "Spins are parallel out to 3.74 Å, and opposed in all of the V–V pairs at 5.28 Å and in none at 6.68 Å.", "This is the lowest state found from ten collinear starts. The list's distances and energies, per V, are from rougher runs with fewer k-points, on the structure relaxed from parallel spins. With the full k-points, and relaxed only where that promised a gain, this state lies 0.9 meV per V below parallel spins. Relaxing this order promised next to no gain, so its structure is the one to which the parallel start relaxed. The list leaves out further states, from +1.9 up."]}}